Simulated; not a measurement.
{"formula": "FrMnF3", "space_group": "Pm-3m", "property": "band gap", "method": {"name": "HSE06, without phonons or spin–orbit coupling, but for the values that name the coupling", "program": "dft"}, "notes": ["Whether the gap is direct is judged in the zone of the magnetic cell, which is twice as large as the crystal's primitive cell and folds its bands.", "Excitations within a partly filled d shell can absorb light far below this gap.", "That is with the moments along c, and is only an estimate, since a magnet's band edges may be other states in the two methods.", "The remaining notes are on the crystal's structure and ground state.", "Nearly all the compounds of Fr from which the hull is built are copies of like elements' compounds, so a missing competing phase is likelier than usual.", "r²SCAN+U can choose the wrong magnetic order, or give one to a crystal that really has none."], "caution": "The crystal's structure or ground state is in some doubt; see the notes after the results.", "structure": {"cell": {"a": 4.384}, "sites": [["Fr", "1a", 0, 0, 0], ["Mn", "1b", 0.5, 0.5, 0.5], ["F", "3c", 0, 0.5, 0.5]], "relaxed_in": "r²SCAN+U (U = 1.7 eV on Mn)", "starting_structure": "a guess, made by putting other elements into another crystal's structure, with its cell estimated from like compounds, by learned potentials and a fit to DFT's volumes"}, "values": {"band_gap_eV": 5.85, "gap_type": "indirect", "least_direct_gap_eV": 5.91, "band_gap_with_spin_orbit_eV": 5.86, "sizes_of_the_largest_moments_within_atomic_spheres_μB": {"Mn": 4.34}}, "ground_state": {"method": "r²SCAN+U", "program": "dft", "energy_above_hull_meV_per_atom": 19, "band_gap_eV": 4.87, "band_gap_with_spin_orbit_eV": 4.88, "magnetic_order": "antiferromagnetic"}, "notes_on_the_results": {"notes": ["The gap with spin–orbit coupling is HSE06's, plus the 0.01 eV that the coupling adds to the gap in r²SCAN+U on this structure.", "The remaining notes are on the crystal's structure and ground state.", "The crystal lies 19 meV per atom above another structure of this formula, one built by analogy with a form of CsMnF₃, in space group P6_3/mmc."], "on_the_method": {"known_error": "We have no test on such salts of divalent manganese, and in our tests on ten ionic halides without moments, to which it gave 4 to 6 eV, HSE06 was 1.1 to 2.6 eV narrower than the measured band gap."}}, "run_times": {"this_property": ["HSE06 single point with band energies (10 atoms, 3×3×3 k-mesh, bands at 3 k-points, spin-polarised): 19 s on 16 vCPUs (Intel Xeon)."]}}